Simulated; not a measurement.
{"formula": "La2ZnPdO6", "space_group": "P2_1/c", "property": "point defect", "of": {"defect": "La vacancy"}, "method": {"name": "HSE06 supercell at one k-point, with the atoms held where r²SCAN left them after a search in PBEsol, and corrected for its size", "program": "VASP 6.6.1, with our DFT code for the band gap and the permittivities, and pydefect 0.10.1 for the correction"}, "notes": ["Charges from +3 to −3 were calculated, in a supercell of 80 atoms whose images lie 11.2 Å apart. There, at one mean-value k-point, away from Γ, VASP relaxed 63 defect structures with PBEsol, and then, with r²SCAN, the best at each charge that the defect held. A relaxation stops, often at its first step in the second functional, once it is predicted to gain under 4 meV more in the first or 8 meV in the second, and that gain is counted. One that runs out of steps may have up to 50 meV left. The size correction (after Kumagai and Oba) uses a static permittivity of 22 to 23 by axis.", "At a charge of −1 or above, the vacancy's holes can bond the anions around it in many ways. So further starting structures brought those anions together, or moved one towards the empty site. The most promising new structures, if any, were also relaxed in r²SCAN, and count where it finds them clearly lower. A still lower one isn't ruled out. This method has missed carriers that trap themselves on low-spin Co in its oxides, so it may miss one on Pd here, and a level near a band edge may in truth be deeper.", "Only the nearest neighbours are listed, so longer bonds may be left out.", "In such a compound of Pd, HSE06's gap may be too wide as well as too narrow, and the levels' depths err with it.", "The remaining notes are on the crystal's structure and ground state.", "The gap of an oxide of Zn, Cd, In or tetravalent Sn in r²SCAN is often half the real one."], "caution": "Some of these results are doubtful; see the notes after them.", "structure": {"cell": {"a": 5.583, "b": 5.652, "c": 9.673, "beta": 125.22}, "sites": [["La", "4e", 0.2594, 0.0451, 0.7496], ["Zn", "2a", 0, 0, 0], ["Pd", "2d", 0.5, 0, 0.5], ["O", "4e", 0.169, 0.0186, 0.253], ["O", "4e", 0.2573, 0.7064, 0.0448], ["O", "4e", 0.3409, 0.213, 0.0456]], "relaxed_in": "r²SCAN", "starting_structure": "a calculated one from the Alexandria database"}, "values": {"host_band_gap_eV": 2.94, "stable_charges": null, "transition_levels": [{"charges": "+3/-2", "above_valence_band_eV": null, "below_conduction_band_eV": null}, {"charges": "-2/-3", "above_valence_band_eV": 0.94, "below_conduction_band_eV": 2.0}]}, "ground_state": {"method": "r²SCAN", "program": "our DFT code", "energy_above_hull_meV_per_atom": 0, "magnetic_order": "none"}, "notes_on_the_results": {"notes": ["VASP then ran HSE06 on eight of the defect's structures and on the perfect cell, with the atoms held. Those are the states that were stable in r²SCAN or might become so, and the hybrid hasn't tested any other charge. The valence-band top is the perfect cell's highest level, moved by r²SCAN's step from its k-point to the true top, and the gap of 2.9 eV is HSE06's by our DFT code.", "The study in r²SCAN has these doubts. The energy at a charge of +3 turns on whether one of its orbitals shifts with a band edge from r²SCAN to HSE06, so neither that nor its levels are settled. The closed shell at a charge of −1 came out unstable beside a stable open one, from whose structure it wasn't started. So a lower form or spin of it may have been missed, and its energy and levels aren't settled. Whether a charge more positive than 0 is stable isn't known, since that turns on an energy that this method can't give. The hybrid ran only on its structures, so a level beside a charge of −1 isn't settled here either.", "As the Fermi level rises through the gap, the defect's charge seems to go from +3 to −2, then −3. (+3/−2) isn't settled, and came out 0.68 eV above the valence-band top and 2.26 eV below the conduction-band bottom. It takes more than one electron at once (negative U), and there the charge +2 lies 1.17 eV higher, +1 lies 0.94 eV higher, 0 lies 0.45 eV higher and −1 lies 0.22 eV higher. (−2/−3) lies 0.94 eV above the valence-band top and 2.00 eV below the conduction-band bottom.", "Counting from the valence-band top, the study from r²SCAN's energies, in the same gap, has (+3/0) at 0.62 eV; (0/−2) at 0.66 eV; (−2/−3) at 1.25 eV. Not all of that study's levels are settled.", "At a charge of −3, its 8 nearest O (at first 2.40 to 2.79 Å away) move about 0.2 Å outwards. At a charge of −2, with one unpaired electron and 69% of the atoms' spin on one O, its 8 nearest O (at first 2.40 to 2.79 Å away) move about 0.2 Å outwards. At a charge of +3, one O atom nearby moves 2.9 Å, into the empty site, and then has 2 O at 1.45 Å, and 5 atoms have between them formed 3 O–O bonds of 1.45 Å.", "At a charge of −1, HSE06 leaves a force of 1.1 eV/Å, net of any in the perfect cell, on an atom of a localised state that misses being stable by 0.22 eV, so that state might gain up to some tenths of an eV by relaxing."], "on_the_method": {"known_error": "This sort of defect wasn't checked systematically, but donors' levels deeper than 0.1 eV were 0.3 eV from measured ones on average, and anion vacancies' 0.5 eV."}}, "run_times": {"this_property": ["Our DFT code, r²SCAN single point (20 atoms, 36 k-points): 16 s on 4 vCPUs (Intel Xeon).", "Our DFT code, HSE06 single point (20 atoms, 32 k-points): 1.9 min on 16 vCPUs (Intel Xeon).", "Our DFT code, r²SCAN single point with band energies (20 atoms, 72 k-points, bands at 4 k-points): 24 s on 4 vCPUs (Intel Xeon).", "Our DFT code, r²SCAN DFPT Γ-point phonons, permittivity and Born charges with their ground state (20 atoms, 75 k-points, further k-points of its own for the field's response): 82 s on 16 vCPUs (Intel Xeon).", "pydefect, finite-size charge corrections, 90 runs: 1 to 3 s each on 4 vCPUs, summing to 3.2 min.", "Its runs, timed or not, include those on the perfect crystal, and the semilocal search for the defect's structures."]}}